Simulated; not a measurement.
{"formula": "Sr2LuFeO6", "space_group": "Fm-3m", "property": "magnetic ground state among collinear orders", "method": {"name": "r²SCAN+U (U = 2.5 eV on Fe)", "program": "dft", "known_error": "On oxides and halides with a U in our tests, it told rightly whether a magnet has a net moment or is an antiferromagnet in 158 of 184, missed measured ordered moments by 0.3 μB on average, and gave an order to 10 of 11 that really have none. Its competing phases and elements may have used any of our builds. Put on one zero, their energies agreed within 0.13 meV per atom in nine of ten, but about one magnetic run in fifty ended in another state."}, "notes": ["The moments are spins alone, and a site's is that within a sphere whose radius is about 0.4 of its atom's shortest bond.", "In our tests on oxides, the gap in r²SCAN with a U missed measured ones by 0.5 eV on average, and was about as often too wide as too narrow."], "caution": "Some of these results are doubtful; see the notes after them.", "structure": {"cell": {"a": 7.967}, "sites": [["Sr", "8c", 0.25, 0.25, 0.25], ["Lu", "4a", 0, 0, 0], ["Fe", "4b", 0.5, 0.5, 0.5], ["O", "24e", 0.2673, 0, 0]], "relaxed_in": "r²SCAN+U (U = 2.5 eV on Fe)", "starting_structure": "a calculated one from the Alexandria database"}, "values": {"magnetic_order": "antiferromagnetic", "kind_of_order_is_decided_in_this_method": true, "net_moment_μB_per_formula_unit": 0.0, "site_moments_μB": {"Fe": [2.71, -2.71]}, "list_of_orders": [{"order": "the ground state's order (spins opposed in half of the Fe–Fe pairs at 5.63 Å)", "energy_meV_per_magnetic_atom": -17.3}, {"order": "spins opposed in 2/3 of the Fe–Fe pairs at 5.63 Å", "energy_meV_per_magnetic_atom": -13.7}, {"order": "parallel spins", "energy_meV_per_magnetic_atom": 0}, {"order": "no moments", "energy_meV_per_magnetic_atom": 2688}]}, "ground_state": {"method": "r²SCAN+U", "program": "dft", "energy_above_hull_meV_per_atom": 33}, "notes_on_the_results": {"notes": ["By their coarse meshes of k-points, the list's energies can be several meV off.", "Spins are opposed in half of the Fe–Fe pairs at 5.63 Å and in all at 7.97 Å. The spins form alternating (111) layers, 4.6 Å apart.", "This is the lowest state found from seven collinear starts. The list's distances and energies, per Fe, are from rougher runs with fewer k-points, on the structure relaxed from parallel spins. With the full k-points, and relaxed only where that promised a gain, this state lies 14.4 meV per Fe below parallel spins. Relaxing this order promised next to no gain, so its structure is the one to which the parallel start relaxed. In the list, the state at +2688 is a metal."]}}